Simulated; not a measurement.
{"formula": "ZnSiN2", "space_group": "Pna2_1", "property": "relaxed structure and ground state", "method": {"name": "PBE0", "program": "dft", "in_general": "The crystal is relaxed with density functional theory in a plane-wave PAW code, using PBE0, a hybrid functional with a quarter of exact exchange, with spin. DFT starts from a learned potential's guess (PET-MAD or PET-OMat) where that lies near the starting structure, and from the starting structure too where the guess goes far. A few collinear magnetic orders are tried wherever a moment survives, and the relaxation keeps the starting symmetry unless such an order lowers it. All this is at 0 K, for perfectly ordered crystals, without zero-point energy, spin–orbit coupling, a Hubbard U or long-range dispersion forces. Here r²SCAN relaxes each crystal first and searches its magnetic orders. PBE0 then relaxes it again on a coarser k-mesh, and its energy is corrected to the usual mesh by the change that r²SCAN shows between the two. In HSE06, where we tested it, that leaves an error of about 2 meV per atom in an insulator, and up to 20 in a metal. Where both functionals give a crystal no moments and a gap of over 0.15 eV, and r²SCAN shows that the coarser mesh displaces its structure, that is corrected in the same way."}, "values": {"volume_Å3_per_atom": 10.29, "density_g_per_cm3": 4.9, "formation_energy_eV_per_atom": -0.883, "band_gap_eV": 5.56, "least_direct_gap_eV": 5.9, "magnetic_order": "none"}, "structure": {"cell": {"a": 5.238, "b": 6.262, "c": 5.018}, "sites": [["Zn", "4a", 0.0841, 0.1243, 0], ["Si", "4a", 0.0723, 0.6252, 0.0015], ["N", "4a", 0.0549, 0.5984, 0.3473], ["N", "4a", 0.1082, 0.1524, 0.4068]], "relaxed_in": "PBE0", "starting_structure": "a calculated one from the Materials Project", "before_relaxation": {"space_group": "Pna2_1", "cell": {"a": 5.239, "b": 6.252, "c": 5.025}, "sites": [["Zn", "4a", 0.0835, 0.1244, 0], ["Si", "4a", 0.0727, 0.6251, 0.0006], ["N", "4a", 0.0557, 0.5985, 0.3462], ["N", "4a", 0.108, 0.1522, 0.4054]]}}, "notes_on_the_results": {"notes": ["Relaxed ZnSiN₂: space group Pna2_1, 16 atoms in the primitive cell, 10.29 Å³ per atom, 4.90 g/cm³", "Neighbours: Zn has 4 N (1 at 2.03, 2 at 2.05 and 1 at 2.06 Å) [ZnN₄ tetrahedron, angles 105 to 117°]. Si has 4 N (1 at 1.73 and 3 at 1.75 Å) [SiN₄ tetrahedron]. N1 has 2 Si at 1.73 and 1.75 Å (123° apart) and 2 Zn at 2.03 and 2.05 Å. N2 has 2 Si at 1.75 Å (121° apart) and 2 Zn at 2.05 and 2.06 Å. The shortest Zn–Si distance is 3.00 Å, Si–Si 3.05 Å and Zn–Zn 3.06 Å.", "Formation energy: −0.883 eV per atom, from hcp Zn (space group P6_3/mmc), Si (space group Fd-3m) and N₂ molecules.", "Magnetism: no moments.", "r²SCAN had relaxed the crystal to 10.28 Å³ per atom.", "Band gap (PBE0): 5.56 eV, indirect, from the zone-boundary point k = (0, 0.5, 0.5) to Γ. The least direct gap is 5.90 eV, at Γ. On this structure r²SCAN's gap is 3.85 eV, and its least direct gap is 4.16 eV. Here k is in the reciprocal axes of the conventional cell."]}, "run_times": {"this_calculation": ["r²SCAN single point, 4 runs (16 atoms): from 4 s (3×3×3 k-mesh) to 28 s (240 k-points) on 4 vCPUs, summing to 57 s.", "r²SCAN relaxation (16 atoms, 72 k-points, 4 steps): 12 s on 4 vCPUs (Intel Xeon 6975P-C).", "PBE0 relaxation (16 atoms, 3×3×3 k-mesh, 4 steps): 21 s on 16 vCPUs (AMD EPYC).", "r²SCAN single point with band energies (16 atoms, 72 k-points, bands at 93 k-points): 14 s on 16 vCPUs (Intel Xeon).", "r²SCAN single point with band energies, 3 runs (16 atoms, 72 k-points): from 10 s (bands at 10 k-points) to 12 s (bands at 25 k-points) on 4 vCPUs (AMD EPYC), summing to 33 s.", "PBE0 single point with band energies (16 atoms, 36 k-points, bands at 4 k-points): 19 s on 16 vCPUs (AMD EPYC).", "Together these used 21 vCPU-minutes."]}}